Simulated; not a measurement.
{"formula": "Mo2Te3Se", "space_group": "P-6m2", "property": "band gap under pressure", "method": {"name": "r²SCAN+rVV10, from cells of slightly less and more volume with the shape and atoms relaxed, at 0 K", "program": "dft", "known_error": "In our tests of r²SCAN on nine mostly stiff crystals without moments, the gap's dE/d ln V was on average 1.0 eV from the measured one and its dE/dP 7 meV per GPa, though a soft crystal's error per GPa can be many times that."}, "notes": ["Its molecules, chains or layers are only weakly bound to one another, so the modulus, and any slope per GPa, is rough.", "The slopes leave out spin–orbit coupling, which can change them."], "caution": "The crystal's structure or ground state is in some doubt; see the notes after the results.", "values": {"gap_slope_with_pressure_meV_per_GPa": 34.6, "gap_slope_with_log_volume_eV": -1.21, "least_direct_gap_slope_with_log_volume_eV": -1.21, "hydrostatic_bulk_modulus_GPa": 34.9}, "structure": {"cell": {"a": 3.479, "c": 27.843}, "sites": [["Mo", "1a", 0, 0, 0], ["Mo", "1b", 0, 0, 0.5], ["Mo", "2h", "1/3", "2/3", 0.2429], ["Te", "2g", 0, 0, 0.1776], ["Te", "2g", 0, 0, 0.3082], ["Te", "2h", "1/3", "2/3", 0.4347], ["Se", "2h", "1/3", "2/3", 0.0576]], "relaxed_in": "r²SCAN+rVV10", "starting_structure": "a calculated one from the Alexandria database"}, "ground_state": {"method": "r²SCAN+rVV10", "program": "dft", "energy_above_hull_meV_per_atom": 23, "band_gap_eV": 0.31, "band_gap_with_spin_orbit_eV": 0.24, "magnetic_order": "none"}, "notes_on_the_results": {"notes": ["With 1% less and more volume (steps of 0.01 in ln V), and the shape and atoms relaxed, the pressure changes by +0.37 and −0.33 GPa, which is a bulk modulus of 34.9 GPa. Each 1% of volume changes a by 0.15% and c by 0.71%.", "The r²SCAN+rVV10 gap changes by +12 meV when squeezed and by −12 meV when stretched, so dE/d ln V is −1.21 eV and dE/dP is 34.6 meV per GPa.", "The gap stays direct, so the least direct gap has nearly the same slope.", "The remaining notes are on the crystal's structure and ground state.", "The crystal's relaxation began in space group P3m1 with 12 atoms in the primitive cell, and ended within 0.03 Å of the higher symmetry of space group P-6m2.", "In r²SCAN+rVV10, a gap as narrow as this crystal's is often half the real one, or less."]}, "run_times": {"this_property": ["r²SCAN+rVV10 relaxation in a fixed cell, 5 runs (12 atoms, 242 k-points): from 12 s (1 step) to 43 s (4 steps) on 16 vCPUs (Intel Xeon), summing to 2.1 min.", "r²SCAN+rVV10 single point with band energies, 2 runs (12 atoms, 162 k-points, bands at 32 k-points): 14 to 18 s each on 16 vCPUs (Intel Xeon).", "r²SCAN+rVV10 single point with band energies (12 atoms, 162 k-points, bands at 24 k-points): 54 s on 4 vCPUs (Intel Xeon).", "Together these used 45 vCPU-minutes."]}}